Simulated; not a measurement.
{"material": "amorphous In₄₄Sn₂₈Al₂₁Ga₇ oxide", "family": "amorphous oxide semiconductors", "design": {"base": "In", "second": "Al", "second_percent": 21, "third": "Ga", "third_percent": 7, "fourth": "Sn", "fourth_percent": 28}, "nominal_atomic_percent": {"Al": 7.95, "Ga": 2.65, "In": 16.67, "O": 62.12, "Sn": 10.61}, "method": "One cell of this glass, which learned potentials quenched from the melt and DFT then relaxed. One cell's values scatter about the glass's. Springs kept the hot anions from pairing. So fast a quench leaves more disorder than a real glass has, and the composition may really crystallise or unmix. VASP then calculated the cells in r²SCAN+rVV10 at one k-point, without spin. A cell counts as relaxed if no force is over 0.15 eV/Å. A learned potential proposes how the ions follow a strain or a field, and directions in which it slides are pinned. That can leave one cell's modulus a fifth too high. The moduli are Voigt's averages, an upper bound. Neighbours are counted within 1.32 times the cation's usual distance to its three nearest anions, and their means are over the cations. The mean bond length averages each kind of bond's median. The formation energy is from the elements' crystals and molecules, whose runs had their own cutoff and k-meshes, with no correction. The electrons' responses are plain r²SCAN's. The spectrum is of independent electrons on a finer mesh, with the empty bands raised by HSE06's shift. Tauc's line is fitted where α is 30,000 to 200,000 per cm, and no gap is given where it ends well below the cells' lowest transitions. The index is at 633 nm, from ε∞ in a finite field, with that spectrum's dispersion.", "check_against_measurements": {"summary": "Against measurements on dense films and bulk glasses of oxides and oxynitrides, this method's mean error, and its root-mean-square error in a change, were: density 1% low and 5% (45 cases); Young's modulus 18% low and 21% (29 cases); index 1% high and 3% (34 cases); dielectric constant κ 3% low and 37% (76 cases); Tauc gap 13% low and 23% (31 cases, and 1 with no value). Over amorphous materials of all sorts, they were 1% high and 2% for 50 bond lengths, and 1% high and 13% for 53 coordination numbers. No formation energy or thermal conductivity was compared.", "properties": {"density": {"bar": "met", "least_change_taken_as_resolved": "12%"}, "Young's modulus": {"bar": "missed, with an error in a change of 21% (23% among films), against a bar of 11% and 64% for predicting no change", "least_change_taken_as_resolved": "26%"}, "refractive index": {"bar": "missed, with an error in a change of 4.1% among films, against a bar of 3.5% and 19% for predicting no change", "least_change_taken_as_resolved": "7%"}, "dielectric constant κ": {"bar": "missed, with an error in a change of 37% (45% among films), against a bar of 15% and 90% for predicting no change", "least_change_taken_as_resolved": "57%"}, "mean bond length": {"bar": "missed, with an error in a change of 2.7% among films, against a bar of 2% and 22% for predicting no change", "least_change_taken_as_resolved": "4%"}, "mean coordination number": {"bar": "missed, with an error in a change of 13% (15% among films), against a bar of 10% and 69% for predicting no change", "least_change_taken_as_resolved": "17%"}}}, "atoms_in_the_cell": {"Al": 8, "Ga": 2, "In": 16, "O": 61, "Sn": 11}, "density_g_per_cm3": 6.024, "youngs_modulus_gpa": 133.765, "mean_coordination": 5.514, "mean_bond_length_angstrom": 2.054, "formation_energy_ev_per_atom": -2.061, "bulk_modulus_gpa": 118.01, "shear_modulus_gpa": 51.013, "failures": [], "structure_from_the_learned_potential": {"cubic_cell_side_angstrom": 10.73, "positions_angstrom": {"Al": [[1.812, 3.45, 9.786], [10.457, 7.41, 2.666], [7.772, 8.067, 0.557], [5.304, 7.389, 0.042], [0.903, 2.75, 6.724], [6.175, 3.399, 3.987], [1.25, 0.689, 9.373], [0.37, 4.591, 4.354]], "Ga": [[8.015, 8.423, 3.862], [5.186, 9.056, 2.462]], "In": [[6.379, 9.721, 6.155], [3.711, 1.659, 7.772], [5.104, 2.403, 0.164], [10.034, 7.718, 5.732], [2.456, 8.104, 10.454], [1.316, 6.063, 7.309], [2.915, 0.404, 1.264], [3.861, 0.936, 4.427], [0.382, 10.583, 4.376], [2.733, 4.096, 2.254], [8.557, 4.815, 2.466], [8.15, 6.623, 8.649], [7.785, 0.489, 1.982], [9.296, 0.143, 7.41], [2.233, 9.341, 6.785], [0.02, 5.564, 10.547]], "O": [[7.308, 10.173, 8.055], [8.975, 4.884, 9.595], [4.463, 2.878, 4.183], [2.332, 10.533, 5.113], [8.715, 8.403, 9.755], [9.903, 8.77, 3.878], [3.836, 5.869, 2.368], [10.016, 5.953, 1.687], [2.638, 2.602, 6.172], [6.95, 9.701, 0.628], [10.633, 6.314, 4.156], [4.234, 6.289, 9.789], [6.956, 6.74, 10.418], [1.157, 2.292, 8.414], [4.562, 7.862, 3.868], [7.089, 1.566, 0.199], [5.44, 5.078, 4.798], [1.15, 4.865, 8.912], [9.406, 3.95, 4.135], [9.961, 6.738, 7.496], [10.455, 10.614, 9.042], [6.262, 3.91, 9.975], [1.354, 1.886, 0.065], [1.453, 7.85, 2.461], [2.545, 0.071, 8.279], [5.071, 3.4, 7.123], [5.172, 0.797, 6.109], [5.617, 1.421, 8.647], [2.377, 5.076, 4.361], [1.551, 10.04, 10.7], [0.51, 7.593, 10.402], [4.309, 10.61, 2.737], [9.314, 3.192, 1.042], [1.83, 7.511, 5.66], [7.708, 6.626, 3.546], [0.592, 4.361, 6.124], [10.428, 1.681, 5.945], [6.154, 6.162, 7.802], [4.46, 0.415, 10.597], [1.682, 4.469, 0.529], [7.91, 0.699, 5.905], [7.9, 8.4, 5.73], [7.164, 2.012, 3.331], [6.834, 9.73, 3.377], [0.021, 9.653, 6.348], [3.728, 2.428, 1.637], [6.191, 7.597, 1.714], [3.583, 3.253, 9.388], [8.344, 2.234, 8.224], [7.203, 3.249, 5.538], [9.652, 0.379, 0.876], [0.902, 3.377, 3.042], [9.614, 1.006, 3.353], [2.515, 7.827, 8.303], [6.514, 4.426, 2.506], [1.391, 0.651, 2.653], [4.514, 8.826, 6.53], [5.29, 8.617, 9.352], [3.549, 5.548, 7.187], [4.041, 8.383, 0.925], [9.222, 8.386, 1.565]], "Sn": [[8.75, 2.176, 4.724], [2.669, 7.067, 3.786], [0.069, 1.908, 1.767], [10.231, 9.372, 10.673], [4.518, 7.428, 7.888], [6.676, 2.017, 7.029], [6.143, 10.443, 9.685], [3.809, 4.223, 5.608], [4.934, 4.701, 8.701], [5.713, 6.21, 3.171], [8.171, 3.1, 10.042]]}}, "structure_relaxed_by_dft": {"cubic_cell_side_angstrom": 10.724, "positions_angstrom": {"Al": [[1.822, 3.442, 9.79], [10.466, 7.391, 2.652], [7.75, 8.062, 0.572], [5.289, 7.367, 0.057], [0.897, 2.75, 6.727], [6.168, 3.401, 3.978], [1.244, 0.686, 9.371], [0.375, 4.592, 4.358]], "Ga": [[8.06, 8.435, 3.795], [5.179, 9.062, 2.457]], "In": [[6.375, 9.713, 6.097], [3.711, 1.647, 7.77], [5.116, 2.401, 0.16], [10.012, 7.712, 5.727], [2.437, 8.09, 10.479], [1.313, 6.065, 7.312], [2.92, 0.405, 1.255], [3.826, 0.956, 4.425], [0.379, 10.584, 4.384], [2.752, 4.089, 2.26], [8.554, 4.809, 2.456], [8.138, 6.624, 8.642], [7.776, 0.502, 1.977], [9.275, 0.133, 7.411], [2.216, 9.331, 6.791], [0.025, 5.548, 10.536]], "O": [[7.291, 10.127, 8.026], [8.969, 4.875, 9.568], [4.452, 2.891, 4.176], [2.32, 10.528, 5.126], [8.693, 8.41, 9.763], [9.954, 8.77, 3.864], [3.857, 5.863, 2.38], [10.01, 5.945, 1.673], [2.633, 2.609, 6.178], [6.928, 9.7, 0.629], [10.635, 6.311, 4.148], [4.218, 6.27, 9.806], [6.95, 6.73, 10.416], [1.159, 2.287, 8.414], [4.57, 7.864, 3.887], [7.103, 1.572, 0.195], [5.44, 5.081, 4.805], [1.158, 4.853, 8.908], [9.406, 3.951, 4.127], [9.952, 6.733, 7.499], [10.427, 10.63, 9.051], [6.269, 3.91, 9.954], [1.354, 1.882, 0.069], [1.476, 7.803, 2.417], [2.535, 0.065, 8.277], [5.073, 3.408, 7.122], [5.164, 0.801, 6.084], [5.625, 1.406, 8.63], [2.371, 5.076, 4.366], [1.548, 10.03, 10.694], [0.487, 7.589, 10.399], [4.292, 10.61, 2.748], [9.322, 3.188, 1.027], [1.839, 7.512, 5.652], [7.724, 6.622, 3.534], [0.585, 4.362, 6.128], [10.422, 1.68, 5.944], [6.138, 6.168, 7.801], [4.458, 0.418, 10.576], [1.683, 4.456, 0.544], [7.9, 0.701, 5.893], [7.913, 8.403, 5.682], [7.165, 2.025, 3.319], [6.838, 9.741, 3.37], [0.007, 9.641, 6.361], [3.741, 2.419, 1.634], [6.19, 7.592, 1.716], [3.589, 3.245, 9.386], [8.329, 2.218, 8.212], [7.197, 3.255, 5.53], [9.649, 0.367, 0.897], [0.914, 3.371, 3.053], [9.609, 1.012, 3.355], [2.504, 7.822, 8.318], [6.505, 4.431, 2.5], [1.4, 0.646, 2.657], [4.511, 8.837, 6.537], [5.269, 8.597, 9.363], [3.54, 5.554, 7.183], [4.037, 8.384, 0.938], [9.186, 8.372, 1.596]], "Sn": [[8.749, 2.182, 4.725], [2.678, 7.06, 3.784], [0.076, 1.908, 1.776], [10.212, 9.372, 10.667], [4.502, 7.43, 7.887], [6.663, 2.015, 7.009], [6.135, 10.419, 9.661], [3.806, 4.229, 5.611], [4.927, 4.702, 8.699], [5.727, 6.219, 3.19], [8.171, 3.097, 10.023]]}}, "run_times": ["melt and quench on the learned potential PET-MAD-S 1.6 (with VASP's single points, to correct its pressure), 6 runs (98 to 103 atoms): 2,833 to 17,776 s each on 16 vCPUs (AMD EPYC, Intel Xeon).", "r²SCAN+rVV10 relaxation in VASP, 6 runs (98 to 103 atoms): 1,602 to 5,986 s each on 16 vCPUs (AMD EPYC).", "r²SCAN response to a field in VASP, 4 runs (98 to 103 atoms): 1,768 to 3,713 s each on 16 vCPUs (AMD EPYC).", "r²SCAN+rVV10 force constants in VASP, 4 runs (98 to 103 atoms): 1,712 to 2,701 s each on 16 vCPUs (AMD EPYC).", "r²SCAN+rVV10 elastic constants in VASP, 6 runs (98 to 103 atoms): 2,048 to 5,967 s each on 16 vCPUs (AMD EPYC).", "HSE06 levels in VASP, 4 runs (98 to 103 atoms): 210 to 603 s each on 16 vCPUs (AMD EPYC).", "r²SCAN optical spectrum in VASP, 4 runs (98 to 103 atoms): 1,154 to 2,001 s each on 16 vCPUs (AMD EPYC, Intel Xeon)."]}